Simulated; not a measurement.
{"formula": "BaCuTe2O7", "space_group": "Ama2", "property": "a calculation that gave no result", "of": {"calculation": "magnetocrystalline anisotropy", "settings": {"functional": "r2SCAN", "self-consistent": false}}, "method": {"name": "magnetocrystalline anisotropy, for the crystal as relaxed in r²SCAN", "program": "dft"}, "notes": ["The remaining notes are on the crystal's structure and ground state.", "r²SCAN can choose the wrong magnetic order, or give one to a crystal that really has none."], "caution": "The crystal's structure or ground state is in some doubt; see the notes after the results.", "structure": {"cell": {"a": 5.492, "b": 15.603, "c": 7.226}, "sites": [["Ba", "4b", 0.25, 0.2094, 0], ["Cu", "4b", 0.25, 0.1317, 0.4907], ["Te", "4b", 0.25, 0.4224, 0.7407], ["Te", "4b", 0.25, 0.4289, 0.2448], ["O", "4a", 0, 0, 0.1331], ["O", "4b", 0.25, 0.3666, 0.4991], ["O", "4b", 0.25, 0.4811, 0.9737], ["O", "8c", 0.0023, 0.3435, 0.8109], ["O", "8c", 0.0072, 0.1449, 0.6878]], "relaxed_in": "r²SCAN", "starting_structure": "a measured one from the Crystallography Open Database"}, "ground_state": {"method": "r²SCAN", "program": "dft", "energy_above_hull_meV_per_atom": 0, "magnetic_order": "antiferromagnetic"}, "notes_on_the_results": {"notes": ["The anisotropy is not settled, since second variation couldn't be solved, and self-consistent runs alone aren't made for an order of so low a symmetry. The finest k-mesh has 32 points, with a smearing of 0.05 eV.", "The remaining notes are on the crystal's structure and ground state.", "Without a U, the gap in r²SCAN of a compound with moments on an open d shell can be several times too narrow."]}, "run_times": {"this_calculation": ["r²SCAN single point with force-theorem magnetic anisotropy, stopped by an error (44 atoms, 32 k-points, spin-polarised): 5.5 min on 16 vCPUs (AMD EPYC).", "r²SCAN single point (44 atoms, 32 k-points, spin-polarised): 93 s on 16 vCPUs (AMD EPYC).", "pymatgen, Ewald sums of magnetic dipoles: 1 s on 4 vCPUs (AMD EPYC).", "Together these used 1.9 vCPU-hours."]}}